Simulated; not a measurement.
{"material": "amorphous SiO₂/largely crystalline HfO₂ with an oxide layer of Sn, at 3.6×10¹⁴ cations/cm²", "family": "thinner and thicker dipole layers between amorphous silica and largely crystalline hafnia", "design": {"dopant": "Sn", "codopant": null, "share": 50, "cations": 4}, "added_cations_1e14_per_cm2": {"Sn": 3.63}, "method": "Learned potentials made this structure. NEP89 quenched the two films, and PET-MAD relaxed them, and then, with every mass set to 25 u, melted the middle of the stack at 5000 K, held it at 3200 K for 4.5 ps, cooled it to 1400 K in 9 ps and then to 100 K, and relaxed it. r²SCAN at 500 eV (PAW, Γ point, dipole correction) then relaxed it for up to 12 steps, towards 0.12 eV/Å. Atoms tagged 0 stayed where the potentials put them, and those tagged 2 moved as one body. The undoped stacks' and crystalline oxides' values were calculated beforehand in the DFT code, with the same PAW files. A threshold shift is the vacuum step of a blank, which is the same stack with a layer of HfO₂, less this stack's. The blank's layer has as many cations as this one. What HSE06 adds to the blank is taken from a blank with eight. No cell was tested for whether bonds still join the silica to the hafnia.", "check_against_measurements": "At this dose the method failed its check. With La, Al and Y, mean shifts from the blank were 0.165 V off, where predicting no shift gives 0.166, though the three came out in the measured order. From the stack with no layer, which wasn't the check's zero, they were 0.05 V off. The measured values were interpolated or scaled from other doses, and the other elements and quantities are unchecked at this one. No measured shift was compared for Sn.", "limits": "There is no silicon channel, gate metal or fixed charge, and the layer was put at the interface by hand. The potentials have no explicit long-range electrostatics. PET-MAD's energies favour large dipoles more than r²SCAN's do, so it probably exaggerates differences between layers. The slab's free faces can set its gap. The melt's height is fixed by an assumed volume for each oxide, which the added thickness mostly repeats.", "note": "This is one small glass. Its step scatters from glass to glass by 0.6 to 1.2 V, depending on the layer, so only the mean of many is a prediction. A state's shares are as the DFT code divides it among the atoms, and another division would give other shares.", "zero_of_the_shifts": "The blank only adds HfO₂ to HfO₂, which should shift nothing, yet its vacuum step lies 0.21 ± 0.05 V from that of the stack with no layer, for an unknown cause. So the zero of these shifts is unsure by about that much, and those from the blank were mostly more negative than the measured ones. This layer's mean shift is negative from the blank and positive from the stack with no layer, so the calculation doesn't show which way it moves a threshold.", "threshold_shift_of_all_cells_V": {"mean": -0.082, "standard_error": 0.066, "cells": 118, "mean_from_the_stack_with_no_layer": 0.111}, "r2SCAN": {"vacuum_step_hafnia_less_silica_eV": -2.236, "slab_gap_eV": 3.292, "highest_filled_state_shares": {"O": 0.96, "Si": 0.02, "Hf": 0.0, "Sn": 0.01}, "lowest_empty_state_shares": {"O": 0.55, "Si": 0.01, "Hf": 0.18, "Sn": 0.26}, "threshold_shift_V": -0.011, "largest_force_left_eV_per_angstrom": 0.071, "dopants": {"Sn": {"effective_coordination_number": 5.04, "oxygen_bond_angstrom": 2.041, "share_of_its_oxygens_on_Si": 0.29, "share_of_its_oxygens_on_Hf": 0.71}}, "Si_O_Si_bridges": 41, "oxygens_on_one_Si": 14, "O_O_bonds": 0}, "structure_from_the_learned_potentials": {"cell_angstrom": [10.5, 10.5, 28.0], "elements": "O O O O Si Si O Si Si Si Si O O Si O O O O Si O O O Si O O O Si Si O Si Si Si Si O O O O Si O O O Si O Si O O O O Si O O O O O O Si Si O Si O O O O O Si O O O O Si O O Hf O O O O O O O O O O O O O O Hf O Hf O Hf O O Hf O O O O O Hf Hf O Hf O O O O O Hf O Hf Hf Hf O Hf O Hf O Hf O O O O O O Hf Hf Hf O Hf O O O Hf Hf Hf O O O O Hf Hf O O Sn O Sn O O O Sn O O O Sn", "tags": "111001101011111101001001001001000101011101111011100000110100111010100101112111121122211222112212121121212222222112221212121211122212112121121112111111111111", "positions_angstrom": [[1.909, 3.967, 10.948], [1.942, 8.85, 11.193], [2.501, 6.988, 12.889], [1.158, 9.436, 7.254], [10.282, 9.322, 8.06], [7.243, 9.014, 13.39], [3.49, 0.224, 12.922], [3.871, 9.848, 6.568], [1.207, 3.531, 12.336], [7.702, 5.45, 6.52], [3.613, 0.316, 9.417], [3.664, 7.04, 10.449], [1.122, 6.437, 10.596], [9.996, 10.276, 13.256], [5.841, 9.302, 12.574], [0.839, 4.804, 13.244], [6.388, 6.367, 6.32], [2.166, 2.502, 13.112], [8.786, 3.986, 8.913], [4.925, 8.612, 6.398], [10.252, 4.535, 9.346], [4.45, 1.598, 8.89], [5.206, 7.167, 7.081], [10.258, 2.976, 11.818], [5.641, 7.363, 8.646], [8.546, 9.056, 5.48], [1.375, 0.268, 16.355], [4.771, 2.083, 7.376], [7.656, 3.997, 5.785], [1.222, 4.983, 9.882], [1.164, 9.407, 5.642], [3.706, 4.853, 7.976], [9.131, 0.048, 5.883], [4.795, 4.984, 9.186], [3.899, 6.18, 7.041], [8.056, 3.482, 10.233], [9.299, 10.493, 7.513], [8.744, 3.475, 11.684], [2.896, 9.416, 19.168], [3.35, 8.879, 14.953], [9.624, 7.906, 7.6], [1.075, 10.093, 10.691], [4.38, 7.961, 17.467], [6.459, 2.534, 13.14], [4.528, 10.193, 10.583], [0.422, 7.996, 5.234], [2.116, 0.637, 9.986], [7.668, 7.481, 13.214], [5.08, 6.44, 9.909], [3.931, 3.467, 7.145], [6.352, 2.299, 7.244], [4.395, 0.877, 6.333], [0.125, 0.099, 5.177], [2.744, 9.601, 5.383], [5.821, 3.99, 13.057], [2.961, 1.365, 13.951], [9.46, 7.758, 5.964], [0.282, 0.269, 11.918], [7.792, 2.586, 6.591], [8.871, 6.288, 5.744], [8.51, 4.984, 12.329], [10.06, 3.89, 15.496], [8.47, 9.897, 12.84], [8.246, 1.367, 5.601], [4.879, 0.02, 12.115], [8.867, 2.793, 7.802], [4.98, 0.071, 16.7], [2.251, 5.004, 8.675], [7.91, 5.144, 8.125], [2.323, 7.295, 11.314], [3.472, 9.816, 8.156], [10.486, 9.528, 9.627], [0.543, 5.452, 16.733], [0.156, 1.346, 16.827], [1.478, 9.475, 22.821], [10.441, 3.912, 18.212], [6.945, 2.219, 14.703], [8.42, 9.429, 19.083], [5.779, 9.718, 19.094], [6.721, 5.977, 22.823], [7.109, 7.606, 17.465], [3.092, 2.548, 19.169], [1.793, 7.724, 21.004], [9.536, 9.48, 22.771], [9.532, 5.984, 22.778], [0.066, 6.638, 15.065], [4.168, 1.953, 14.85], [5.573, 0.727, 22.392], [4.323, 4.234, 20.811], [8.165, 5.98, 21.302], [9.036, 5.868, 17.143], [5.68, 7.672, 18.921], [4.323, 0.727, 20.806], [7.049, 4.229, 21.008], [6.456, 5.902, 13.102], [7.048, 0.728, 21.007], [3.072, 6.07, 19.047], [4.279, 5.987, 22.769], [6.004, 6.29, 11.208], [2.254, 4.095, 17.199], [5.577, 4.228, 22.395], [4.149, 0.448, 18.579], [7.047, 7.729, 21.01], [4.053, 4.397, 18.43], [1.796, 0.727, 21.004], [9.575, 0.728, 20.817], [9.535, 2.478, 22.772], [6.722, 9.479, 22.823], [1.794, 4.231, 20.998], [2.911, 9.476, 21.287], [4.28, 9.48, 22.761], [7.313, 0.626, 18.644], [1.402, 2.58, 18.036], [0.33, 0.726, 22.398], [9.574, 4.231, 20.818], [5.573, 7.728, 22.396], [7.527, 3.699, 16.976], [0.331, 4.227, 22.399], [0.305, 9.048, 13.907], [0.328, 7.726, 22.402], [2.5, 0.945, 17.358], [1.477, 5.973, 22.822], [7.716, 1.039, 16.795], [1.478, 2.48, 22.815], [5.563, 6.668, 15.051], [5.698, 5.63, 18.405], [8.559, 4.241, 18.59], [2.914, 5.978, 21.29], [8.163, 9.479, 21.3], [4.28, 2.479, 22.76], [2.317, 7.818, 17.972], [6.722, 2.478, 22.819], [7.69, 5.24, 14.725], [4.973, 3.979, 16.652], [8.165, 2.478, 21.298], [9.031, 7.556, 18.445], [2.912, 2.48, 21.285], [8.086, 6.074, 19.331], [8.204, 2.357, 19.228], [9.576, 7.725, 20.817], [1.199, 9.227, 16.767], [8.945, 2.148, 15.612], [5.62, 2.054, 16.223], [4.322, 7.727, 20.808], [2.18, 6.691, 16.282], [9.579, 5.298, 14.019], [0.477, 6.977, 18.268], [6.621, 5.545, 16.438], [6.815, 9.379, 14.929], [5.633, 1.428, 12.338], [1.826, 0.663, 14.879], [1.74, 7.814, 14.524], [7.946, 2.405, 12.536], [5.599, 1.893, 18.372], [9.739, 1.016, 14.296], [5.13, 8.677, 15.678]]}, "structure_after_r2SCAN": {"cell_angstrom": [10.5, 10.5, 28.0], "elements": "O O O O Si Si O Si Si Si Si O O Si O O O O Si O O O Si O O O Si Si O Si Si Si Si O O O O Si O O O Si O Si O O O O Si O O O O O O Si Si O Si O O O O O Si O O O O Si O O Hf O O O O O O O O O O O O O O Hf O Hf O Hf O O Hf O O O O O Hf Hf O Hf O O O O O Hf O Hf Hf Hf O Hf O Hf O Hf O O O O O O Hf Hf Hf O Hf O O O Hf Hf Hf O O O O Hf Hf O O Sn O Sn O O O Sn O O O Sn", "tags": "111001101011111101001001001001000101011101111011100000110100111010100101112111121122211222112212121121212222222112221212121211122212112121121112111111111111", "positions_angstrom": [[1.899, 3.838, 10.933], [1.94, 8.74, 11.224], [2.473, 6.82, 12.911], [1.158, 9.436, 7.254], [10.282, 9.322, 8.06], [7.195, 8.862, 13.431], [3.49, 0.022, 12.949], [3.871, 9.848, 6.568], [1.216, 3.33, 12.307], [7.702, 5.45, 6.52], [3.632, 0.299, 9.428], [3.706, 6.979, 10.508], [1.142, 6.33, 10.643], [9.977, 10.102, 13.325], [5.822, 9.124, 12.568], [0.855, 4.554, 13.292], [6.388, 6.367, 6.32], [2.166, 2.28, 13.076], [8.786, 3.986, 8.913], [4.925, 8.612, 6.398], [10.254, 4.497, 9.365], [4.45, 1.598, 8.89], [5.206, 7.167, 7.081], [10.25, 2.815, 11.78], [5.641, 7.363, 8.646], [8.546, 9.056, 5.48], [1.396, 0.153, 16.458], [4.771, 2.083, 7.376], [7.656, 3.997, 5.785], [1.235, 4.902, 9.89], [1.164, 9.407, 5.642], [3.706, 4.853, 7.976], [9.131, 0.048, 5.883], [4.806, 4.967, 9.174], [3.899, 6.18, 7.041], [8.056, 3.415, 10.219], [9.299, 10.493, 7.513], [8.734, 3.322, 11.667], [2.92, 9.128, 19.325], [3.293, 8.652, 14.941], [9.624, 7.906, 7.6], [1.09, 10.0, 10.731], [4.264, 7.759, 17.456], [6.471, 2.363, 13.225], [4.567, 10.153, 10.572], [0.422, 7.996, 5.234], [2.144, 0.565, 10.068], [7.638, 7.334, 13.295], [5.109, 6.409, 9.904], [3.931, 3.467, 7.145], [6.352, 2.299, 7.244], [4.395, 0.877, 6.333], [0.125, 0.099, 5.177], [2.744, 9.601, 5.383], [5.835, 3.824, 13.123], [2.969, 1.178, 13.965], [9.46, 7.758, 5.964], [0.278, 0.097, 11.998], [7.792, 2.586, 6.591], [8.871, 6.288, 5.744], [8.518, 4.835, 12.334], [10.004, 3.702, 15.577], [8.441, 9.744, 12.923], [8.246, 1.367, 5.601], [4.881, -0.132, 12.129], [8.867, 2.793, 7.802], [4.882, -0.149, 16.791], [2.251, 5.004, 8.675], [7.91, 5.144, 8.125], [2.339, 7.193, 11.341], [3.472, 9.816, 8.156], [10.505, 9.503, 9.634], [0.434, 5.263, 16.82], [0.154, 1.199, 16.92], [1.5, 9.222, 23.002], [10.239, 3.674, 18.254], [6.946, 2.022, 14.786], [8.421, 9.216, 19.29], [5.719, 9.417, 19.178], [6.742, 5.724, 23.005], [7.038, 7.43, 17.713], [3.033, 2.342, 19.353], [1.814, 7.472, 21.185], [9.558, 9.227, 22.952], [9.554, 5.731, 22.96], [0.027, 6.406, 15.091], [4.213, 1.735, 14.828], [5.595, 0.474, 22.574], [4.345, 3.981, 20.992], [8.187, 5.727, 21.483], [8.908, 5.766, 17.191], [5.354, 7.371, 19.022], [4.344, 0.474, 20.987], [7.07, 3.976, 21.189], [6.518, 5.711, 13.06], [7.069, 0.475, 21.189], [3.24, 6.007, 19.188], [4.3, 5.734, 22.95], [6.047, 6.185, 11.196], [2.103, 4.003, 17.493], [5.599, 3.976, 22.577], [4.118, 0.212, 18.718], [7.069, 7.476, 21.192], [4.024, 4.155, 18.567], [1.818, 0.474, 21.185], [9.597, 0.476, 20.999], [9.556, 2.225, 22.954], [6.743, 9.226, 23.005], [1.815, 3.978, 21.179], [2.932, 9.223, 21.469], [4.302, 9.227, 22.942], [7.271, 0.356, 18.786], [1.311, 2.414, 18.238], [0.352, 0.474, 22.58], [9.596, 3.978, 21.0], [5.594, 7.475, 22.578], [7.393, 3.555, 17.024], [0.353, 3.974, 22.581], [0.272, 8.887, 14.024], [0.35, 7.473, 22.583], [2.462, 0.815, 17.53], [1.499, 5.72, 23.003], [7.722, 0.827, 16.944], [1.499, 2.228, 22.996], [5.63, 6.517, 15.188], [5.714, 5.369, 18.39], [8.361, 3.945, 18.696], [2.935, 5.725, 21.472], [8.185, 9.226, 21.481], [4.302, 2.226, 22.941], [2.211, 7.65, 18.03], [6.743, 2.225, 23.001], [7.726, 5.068, 14.738], [4.662, 3.448, 16.904], [8.187, 2.225, 21.48], [8.948, 7.353, 18.66], [2.934, 2.227, 21.467], [8.146, 5.78, 19.503], [8.152, 2.101, 19.399], [9.597, 7.472, 20.999], [1.229, 9.112, 16.897], [8.91, 1.931, 15.709], [5.569, 1.795, 16.309], [4.344, 7.474, 20.989], [2.077, 6.497, 16.362], [9.602, 5.031, 14.037], [0.401, 6.761, 18.369], [6.892, 5.609, 16.514], [6.725, 9.231, 14.964], [5.664, 1.244, 12.428], [1.868, 0.534, 14.986], [1.688, 7.587, 14.551], [7.949, 2.288, 12.576], [5.602, 1.573, 18.54], [9.728, 0.843, 14.377], [5.051, 8.495, 15.713]]}, "run_times": ["melt and quench of 2 cells with the learned potential PET-MAD, 64 runs (156 atoms): 2,024 to 5,084 s each on 4 vCPUs (AMD EPYC, Intel Xeon).", "r²SCAN relaxation, 128 runs (156 atoms): 91 to 918 s each on 16 vCPUs (AMD EPYC, Intel Xeon).", "HSE06 single point, 4 runs (156 atoms): 401 to 711 s each on 16 vCPUs (AMD EPYC, Intel Xeon)."]}